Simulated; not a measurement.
{"formula": "La3Si2", "space_group": "P4/mbm", "property": "magnetic order and moments", "units": {"net spin moment": "μB per formula unit"}, "notes": ["A ground state's magnetic order is among collinear orders.", "A ground state's net spin moment is of the spins alone.", "A hybrid's magnetic order is among a few collinear orders from r²SCAN's search.", "The starting structure is a calculated one from the Materials Project, with 10 atoms in the primitive cell.", "Each ground state has the lowest of a few collinear magnetic orders, which needn't be the real crystal's.", "A method without structure_from relaxed the crystal itself. Its time sums all of its runs on this crystal, with any search of magnetic orders. A method with structure_from starts from that ground state, whose runs its time leaves out, and so does one with relaxed_again_from, which then relaxes the crystal by its own method. Runs on elements and free atoms, which many crystals share, are mostly left out too. Machines differ, so like runs' times can differ severalfold. K-points are counted before symmetry."], "calculated": {"the local density approximation": [{"method": "LDA", "program": "our DFT code", "values": {"magnetic order": "none", "net spin moment": 0.0}, "vCPU_hours": 0.59, "longest_run": "Our DFT code, LDA single point (10 atoms, 128 k-points, spin-polarised, light settings): 57 s on 4 vCPUs (Intel Xeon)"}], "GGAs": [{"method": "AM05", "program": "VASP 6.6.1", "values": {"magnetic order": "none", "net spin moment": 0.0}}, {"method": "BLYP", "program": "our DFT code", "values": {"magnetic order": "none", "net spin moment": 0.0}, "vCPU_hours": 0.35, "longest_run": "Our DFT code, BLYP single point (10 atoms, 108 k-points, spin-polarised, light settings): 35 s on 4 vCPUs (Intel Xeon)"}, {"method": "PBE", "program": "VASP 6.6.1", "values": {"magnetic order": "none", "net spin moment": 0.0}}, {"method": "PBE", "program": "our DFT code", "values": {"magnetic order": "none", "net spin moment": 0.0}, "vCPU_hours": 0.65, "longest_run": "Our DFT code, PBE single point (20 atoms, 64 k-points, spin-polarised, light settings): 57 s on 4 vCPUs (Intel Xeon)"}, {"method": "PBEsol", "program": "our DFT code", "values": {"magnetic order": "none", "net spin moment": 0.0}, "vCPU_hours": 0.59, "longest_run": "Our DFT code, PBEsol single point (20 atoms, 64 k-points, spin-polarised, light settings): 55 s on 4 vCPUs (Intel Xeon)"}, {"method": "PBEsol", "program": "VASP 6.6.1", "values": {"magnetic order": "none", "net spin moment": 0.0}}, {"method": "revPBE", "program": "our DFT code", "values": {"magnetic order": "none", "net spin moment": 0.0}, "vCPU_hours": 0.61, "longest_run": "Our DFT code, revPBE single point (20 atoms, 64 k-points, spin-polarised, light settings): 36 s on 4 vCPUs (AMD EPYC)"}, {"method": "RPBE", "program": "our DFT code", "values": {"magnetic order": "none", "net spin moment": 0.0}, "vCPU_hours": 0.45, "longest_run": "Our DFT code, RPBE single point (10 atoms, 128 k-points, spin-polarised, light settings): 39 s on 4 vCPUs (AMD EPYC)"}], "GGAs with dispersion forces": [{"method": "BEEF-vdW", "program": "VASP 6.6.1", "values": {"magnetic order": "none", "net spin moment": 0.0}}, {"method": "optB86b-vdW", "program": "VASP 6.6.1", "values": {"magnetic order": "none", "net spin moment": 0.0}}, {"method": "optB88-vdW", "program": "VASP 6.6.1", "values": {"magnetic order": "none", "net spin moment": 0.0}}, {"method": "PBE+D3", "program": "our DFT code", "values": {"magnetic order": "none", "net spin moment": 0.0}, "vCPU_hours": 0.5, "longest_run": "Our DFT code, PBE+D3 single point (10 atoms, 128 k-points, spin-polarised, light settings): 38 s on 4 vCPUs (AMD EPYC)"}, {"method": "rev-vdW-DF2", "program": "VASP 6.6.1", "values": {"magnetic order": "none", "net spin moment": 0.0}}, {"method": "revPBE+D3", "program": "our DFT code", "values": {"magnetic order": "none", "net spin moment": 0.0}, "vCPU_hours": 0.68, "longest_run": "Our DFT code, revPBE+D3 single point (20 atoms, 64 k-points, spin-polarised, light settings): 64 s on 4 vCPUs (Intel Xeon)"}, {"method": "rVV10", "program": "VASP 6.6.1", "qualified_as": {"magnetic order": "with moments that are too faint to trust"}, "values": {"magnetic order": "ferromagnetic", "net spin moment": 0.28}}, {"method": "vdW-DF-cx", "program": "VASP 6.6.1", "values": {"magnetic order": "none", "net spin moment": 0.0}}, {"method": "vdW-DF2", "program": "VASP 6.6.1", "values": {"magnetic order": "none", "net spin moment": 0.0}}, {"method": "vdW-DF3-opt2", "program": "VASP 6.6.1", "values": {"magnetic order": "none", "net spin moment": 0.0}}], "meta-GGAs": [{"method": "LAK", "program": "VASP 6.6.1", "qualified_as": {"magnetic order": "undecided"}, "values": {"magnetic order": "ferromagnetic", "net spin moment": 0.68}}, {"method": "MS2", "program": "VASP 6.6.1", "qualified_as": {"magnetic order": "undecided"}, "notes": ["In our tests on magnetic metals, MS2's runs in VASP on one structure settled in states up to 0.17 eV per atom apart."], "values": {"magnetic order": "ferromagnetic", "net spin moment": 0.25}}, {"method": "revTPSS", "program": "VASP 6.6.1", "values": {"magnetic order": "none", "net spin moment": 0.0}}, {"method": "r²SCAN", "program": "our DFT code", "qualified_as": {"magnetic order": "undecided"}, "values": {"magnetic order": "ferromagnetic", "net spin moment": 0.73}, "vCPU_hours": 1.0, "longest_run": "Our DFT code, r²SCAN single point (10 atoms, 128 k-points, spin-polarised, light settings): 49 s on 4 vCPUs (Intel Xeon)"}, {"method": "r²SCAN", "program": "VASP 6.6.1", "qualified_as": {"magnetic order": "undecided"}, "values": {"magnetic order": "ferromagnetic", "net spin moment": 0.66}}, {"method": "r²SCAN", "program": "ABINIT 10.8.3", "qualified_as": {"magnetic order": "undecided"}, "values": {"magnetic order": "ferromagnetic", "net spin moment": 0.67}}, {"method": "r²SCAN+D3", "program": "our DFT code", "qualified_as": {"magnetic order": "undecided"}, "values": {"magnetic order": "ferromagnetic", "net spin moment": 0.71}, "vCPU_hours": 1.0, "longest_run": "Our DFT code, r²SCAN+D3 single point (10 atoms, 128 k-points, spin-polarised, light settings): 43 s on 16 vCPUs (Intel Xeon)"}, {"method": "r²SCAN+D4", "program": "our DFT code", "qualified_as": {"magnetic order": "undecided"}, "values": {"magnetic order": "ferromagnetic", "net spin moment": 0.72}, "vCPU_hours": 1.2, "longest_run": "Our DFT code, r²SCAN+D4 single point (10 atoms, 128 k-points, spin-polarised, light settings): 39 s on 16 vCPUs (AMD EPYC)"}, {"method": "r²SCAN+rVV10", "program": "our DFT code", "qualified_as": {"magnetic order": "undecided"}, "values": {"magnetic order": "ferromagnetic", "net spin moment": 0.73}, "vCPU_hours": 1.3, "longest_run": "Our DFT code, r²SCAN+rVV10 single point (10 atoms, 128 k-points, spin-polarised, light settings): 57 s on 16 vCPUs (Intel Xeon)"}, {"method": "SCAN", "program": "VASP 6.6.1", "qualified_as": {"magnetic order": "with moments that are too faint to trust"}, "values": {"magnetic order": "ferromagnetic", "net spin moment": 0.83}}], "hybrid functionals": [{"method": "B3LYP", "program": "our DFT code", "values": {"magnetic order": "none", "net spin moment": 0.0}, "vCPU_hours": 4.5, "longest_run": "Our DFT code, B3LYP single point (10 atoms, 54 k-points, spin-polarised): 6.1 min on 16 vCPUs (AMD EPYC)"}, {"method": "HSE06", "program": "our DFT code", "qualified_as": {"magnetic order": "with moments that are too faint to trust"}, "values": {"magnetic order": "ferromagnetic", "net spin moment": 0.78}, "vCPU_hours": 5.0, "longest_run": "Our DFT code, HSE06 relaxation (10 atoms, 54 k-points, spin-polarised, 5 steps): 7.0 min on 16 vCPUs (AMD EPYC)"}, {"method": "HSE06", "program": "VASP 6.6.1", "qualified_as": {"magnetic order": "undecided"}, "values": {"magnetic order": "ferromagnetic", "net spin moment": 0.79}}, {"method": "HSE06+D3", "program": "our DFT code", "qualified_as": {"magnetic order": "with moments that are too faint to trust"}, "values": {"magnetic order": "ferromagnetic", "net spin moment": 0.6}, "vCPU_hours": 6.8, "longest_run": "Our DFT code, HSE06+D3 relaxation (10 atoms, 54 k-points, spin-polarised, 5 steps): 12 min on 16 vCPUs (Intel Xeon)"}, {"method": "HSEsol", "program": "our DFT code", "qualified_as": {"magnetic order": "with moments that are too faint to trust"}, "values": {"magnetic order": "ferromagnetic", "net spin moment": 0.58}, "vCPU_hours": 5.9, "longest_run": "Our DFT code, HSEsol relaxation (10 atoms, 54 k-points, spin-polarised, 4 steps): 9.1 min on 16 vCPUs (AMD EPYC)"}, {"method": "PBE0", "program": "our DFT code", "values": {"magnetic order": "none", "net spin moment": 0.0}, "vCPU_hours": 4.3, "longest_run": "Our DFT code, PBE0 single point (10 atoms, 54 k-points, spin-polarised): 5.3 min on 16 vCPUs (AMD EPYC)"}, {"method": "r²SCAN0", "program": "our DFT code", "qualified_as": {"magnetic order": "its energy against the other sort of order wasn't established"}, "values": {"magnetic order": "ferromagnetic", "net spin moment": 0.93}, "vCPU_hours": 4.8, "longest_run": "Our DFT code, r²SCAN0 relaxation (10 atoms, 54 k-points, spin-polarised, 8 steps): 9.7 min on 16 vCPUs (AMD EPYC)"}, {"method": "r²SCANh", "program": "our DFT code", "qualified_as": {"magnetic order": "its energy against the other sort of order wasn't established"}, "values": {"magnetic order": "ferromagnetic", "net spin moment": 0.92}, "vCPU_hours": 6.1, "longest_run": "Our DFT code, r²SCANh relaxation (10 atoms, 54 k-points, spin-polarised, 4 steps): 9.0 min on 16 vCPUs (Intel Xeon)"}]}, "without_a_value": [{"methods": ["r²SCAN-L in VASP"], "why": "Our set-up doesn't run it."}, {"methods": ["OFR2 in VASP"], "why": "Our set-up doesn't run it."}]}